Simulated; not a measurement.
{"formula": "Rb2Ce2ScS6", "space_group": "C2/m", "property": "plasma frequency and Fermi velocity", "method": {"name": "r²SCAN+rVV10", "program": "The DFT code and BoltzTraP2 26.3.1", "known_error": "In our tests on 28 metals, its plasma frequencies missed the measured ones by 13% in the median and were mostly too high, most of all in the magnets Fe and FeSn, at 1.7 and 2.6 times the measured."}, "notes": ["BoltzTraP2 interpolated the bands from 504 irreducible k-points. The sums over the Fermi surface are at 300 K, without spin–orbit coupling. The plasma frequency is Drude's, unscreened. All electrons are taken to have one mean free path λ, which isn't calculated. Correlations that make electrons heavier are left out.", "These are the figures of the magnetic order that is given, and can change much with that order.", "Where Ce's 4f states lie at the Fermi level, their correlation can make the real velocity and plasma frequency far lower.", "The remaining notes are on the crystal's structure and ground state.", "r²SCAN leaves the 4f electron of trivalent Ce at the Fermi level, which can make an insulator a metal. A partly filled 4f shell has several states in r²SCAN, and a calculation can end in one that is up to 0.1 eV per atom above the lowest.", "r²SCAN+rVV10 can give a metal moments that are too large, or that the real one lacks, and can choose the wrong order."], "caution": "Some of these results are doubtful; see the notes after them.", "values": {"plasma_frequency_eV": 0.15, "rms_fermi_velocity_1e5_m_per_s": 0.14, "resistivity_times_mean_free_path_1e-16_ohm_m2": 314, "lowest_plasma_frequency_eV": 0.02, "highest_plasma_frequency_eV": 0.2, "resistivity_times_mean_free_path_along_best_axis_1e-16_ohm_m2": 195, "resistivity_times_mean_free_path_along_worst_axis_1e-16_ohm_m2": null, "spin_polarisation_of_current_percent": 100}, "structure": {"cell": {"a": 6.977, "b": 11.98, "c": 8.061, "beta": 106.85}, "sites": [["Rb", "4g", 0, 0.1688, 0], ["Ce", "4h", 0, 0.3338, 0.5], ["Sc", "2c", 0, 0, 0.5], ["S", "4i", 0.2506, 0, 0.3139], ["S", "8j", 0.2216, 0.1592, 0.6871]], "relaxed_in": "r²SCAN+rVV10", "starting_structure": "a calculated one from the Alexandria database"}, "ground_state": {"method": "r²SCAN+rVV10", "program": "dft", "energy_above_hull_meV_per_atom": 32, "magnetic_order": "ferromagnetic", "kind_of_order_is_decided_in_this_method": false}, "notes_on_the_results": {"notes": ["The plasma frequency is 0.20 eV along b, 0.17 along a and 0.02 normal to the ab plane, with a root mean square of 0.15.", "The resistivity times λ is 195 × 10⁻¹⁶ Ω m² along b, 232 along a and 9100 normal to the ab plane, with a harmonic mean of 314. A product of over 999 isn't given as a value, since it is only rough, and the k-mesh's noise can make it far too low.", "The mean plasma frequency is 0.15 eV for the majority spin and 0.00 eV for the minority spin, which add in squares. In these sums the two spins have 1.31 and 0.00 states per eV and atom. With one relaxation time, the current's spin polarisation is 100%, in favour of the majority spin.", "A plasma frequency under 0.2 eV may be mostly the k-mesh's noise.", "The remaining notes are on the crystal's structure and ground state.", "The magnetic order is undecided, since the lowest states are too close to rank with confidence.", "The ground state's Fermi level lies less than 0.1 eV above a gap of about 1.3 eV, with 1 electron between them for every 11 atoms, and less than 0.1 eV below a gap of about 0.5 eV, with 1 hole between them for every 11 atoms."]}, "run_times": {"this_property": ["r²SCAN+rVV10 single point with band energies, 5 runs (11 atoms, 294 k-points, spin-polarised): from 66 s (bands at 72 k-points) to 2.0 min (bands at 320 k-points) on 16 vCPUs, summing to 7.8 min.", "BoltzTraP2, band interpolation and Boltzmann transport, 3 runs (11 atoms, 2 bands): from 2 s (504 irreducible k-points) to 3 s (191 irreducible k-points) on 4 vCPUs (AMD EPYC), summing to 8 s.", "Together these used 2.1 vCPU-hours."]}}